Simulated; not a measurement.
{"formula": "CoRh3Sb4", "space_group": "Pm", "property": "orbital make-up of the electronic states", "method": {"name": "r²SCAN, with Löwdin's projections of the states", "program": "our DFT code", "known_error": "In our tests on 61 crystals, our DFT code and VASP agreed within 0.05 eV on a centre and 1 point on a share nine times in ten, but another choice of orbitals often changes a share by 10 to 60% of itself, and typically moves a centre by 0.1 eV, or by 0.3 for an early metal's d and 0.7 for a metal's p."}, "notes": ["Our DFT code projects the states on free atoms' orbitals, made orthogonal by Löwdin's method, and our own script averages over energy, so counts and shares are approximate.", "A shell's centre is the mean energy of the middle 80% of its filled states, over all its element's atoms, and its marks are the means around their 10% and 90% points. Its count includes its share of the bonds, so a formally empty shell has one too.", "Energies are from the Fermi level, and states are counted down to −12 eV, or −17 for Sb 5s and Sb 5p. A shell may have gaps between its marks, so its centre is a mean and needn't be a level. Weight in a distant band can pull a mark far out, and the centre too.", "Densities of states are of both spins, and are converged to about 5%, except beside narrow peaks and in dips. Those at the Fermi level are averaged over about 0.1 eV, so beside a steep edge they take in its tail.", "The rest of the states lies in shells that aren't named, such as most elements' outer s, or in no orbital, as between the atoms. Most metals' empty p shells aren't projected on, so their neighbours' counts and shares take in part of that weight.", "These states are calculated without spin–orbit coupling, which would split Sb 5p.", "The remaining notes are on the crystal's structure and ground state.", "r²SCAN puts the magnetic metals Cr, Fe and Co too low in energy beside many of their compounds, so one that has been made can seem unstable, most of all where that element is among its competing phases."], "caution": "The crystal's structure or ground state is in some doubt; see the notes after the results.", "values": {"filled_shells": {"Co 3d": {"electrons_per_atom": 8.0, "centre_eV": -1.79, "lower_mark_eV": -3.7, "upper_mark_eV": -0.6}, "Rh 4d": {"electrons_per_atom": 8.5, "centre_eV": -2.86, "lower_mark_eV": -5.1, "upper_mark_eV": -1.1}, "Sb 5s": {"electrons_per_atom": 1.6, "centre_eV": -10.09, "lower_mark_eV": -11.6, "upper_mark_eV": -5.7}, "Sb 5p": {"electrons_per_atom": 3.2, "centre_eV": -4.01, "lower_mark_eV": -6.4, "upper_mark_eV": -1.2}}, "states_at_the_fermi_level_per_eV_per_atom": 0.39, "mean_states_per_eV_per_atom_in_ranges_from_the_fermi_level": {"−1.5 to 0 eV": 0.85, "−0.3 to 0 eV": 0.5, "0 to 0.3 eV": 0.39, "0 to 1.5 eV": 0.47}, "shares_at_the_fermi_level_percent": {"Rh 4d": 38, "Sb 5p": 33, "Co 3d": 20, "Sb 5s": 5, "the rest": 5}, "states_at_the_fermi_level_per_eV_per_atom_of_its_element": {"Co 3d": 0.62, "Rh 4d": 0.4, "Sb 5s": 0.036, "Sb 5p": 0.26}}, "structure": {"cell": {"a": 5.531, "b": 3.943, "c": 6.825, "beta": 90.12}, "sites": [["Co", "1a", 0, 0, 0], ["Rh", "1a", 0.4996, 0, 0.0196], ["Rh", "1b", 0.4927, 0.5, 0.4943], ["Rh", "1b", 0.9919, 0.5, 0.5223], ["Sb", "1a", 0.2256, 0, 0.3379], ["Sb", "1a", 0.7332, 0, 0.6807], ["Sb", "1b", 0.2504, 0.5, 0.8472], ["Sb", "1b", 0.7727, 0.5, 0.1699]], "relaxed_in": "r²SCAN", "starting_structure": "a calculated one from the Open Quantum Materials Database"}, "ground_state": {"method": "r²SCAN", "program": "our DFT code", "energy_above_hull_meV_per_atom": 67, "magnetic_order": "antiferromagnetic"}, "notes_on_the_results": {"notes": ["Within 1.5 eV of the Fermi level the density of states, per eV and atom and averaged over about 0.1 eV, is highest (1.52) at −1.45 eV. Within 1.5 eV of the Fermi level it is lowest (0.36) at +0.10 eV.", "The remaining notes are on the crystal's structure and ground state.", "Only some starts reach its moments, and DFT often gives such a metal moments that the real one lacks, so this one's may not be real."]}, "run_times": {"this_property": ["Our DFT code, r²SCAN single point with density of states (16 atoms, 175 k-points, 1,200-point k-mesh for the density of states, spin-polarised): 5.9 min on 16 vCPUs (AMD EPYC)."]}}